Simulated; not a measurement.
{"formula": "SrV(AsO4)2", "space_group": "C2/m", "property": "altermagnetism and spin splitting", "method": {"name": "r²SCAN+U (U = 1 eV on V)", "program": "dft", "known_error": "Its classing of a given order agreed with a second analysis for all 137 antiferromagnets in our tests, so it is as sure as the calculated order and structure."}, "notes": ["These values belong to the calculated collinear order, which may well not be the real one, and another order would have others.", "In the calculated order, spins are opposed in half of the V–V pairs at 4.87 Å and in all at 5.45 Å. The real crystal's pattern can be another.", "The remaining notes are on the crystal's structure and ground state.", "r²SCAN+U can choose the wrong magnetic order, or give one to a crystal that really has none.", "A U can give moments to a compound with one d electron that really has none, as it does the metal SrVO₃, and VO₂, whose ions really pair."], "values": {"is_altermagnet": false, "largest_spin_moment_within_a_sphere_μB": 0.8}, "structure": {"cell": {"a": 8.063, "b": 5.452, "c": 7.413, "beta": 94.12}, "sites": [["Sr", "2a", 0, 0, 0], ["V", "2c", 0, 0, 0.5], ["As", "4i", 0.3719, 0, 0.713], ["O", "4i", 0.2291, 0, 0.5327], ["O", "4i", 0.3031, 0, 0.9177], ["O", "8j", -0.0104, 0.2435, 0.6944]], "relaxed_in": "r²SCAN+U (U = 1 eV on V)", "starting_structure": "a calculated one from the Open Quantum Materials Database"}, "ground_state": {"method": "r²SCAN+U", "program": "dft", "energy_above_hull_meV_per_atom": 30, "magnetic_order": "antiferromagnetic"}, "notes_on_the_results": {"notes": ["It isn't an altermagnet, since a translation takes one spin's atoms to the other's, which makes the two spins' bands the same at every k-point. None of the orders that were searched is one."]}}